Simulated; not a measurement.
{"formula": "Li2ZrF6", "space_group": "P-31m", "property": "the electronic and static permittivities, Born charges and optical vibrations at Γ", "method": {"name": "the dielectric response, starting from the crystal as relaxed in HSE06", "program": "our DFT code", "run_in": "HSE06", "as_run": ["Our DFT code calculated the response to a field and the vibrations at Γ by perturbation theory in HSE06, for the relaxed crystal."], "by_quantity": ["birefringence: HSE06, of the electrons alone, at long wavelengths; in size", "refractive index: HSE06, of the electrons alone, at long wavelengths"], "in_general": "Perturbation theory gives the electronic permittivity and, except in most magnets, the Born charges. Where it can't take the ground state's functional, another stands in. Harmonic vibrations give the ions' part. Against measurements, r²SCAN's electronic permittivity was typically 5% off (HSE06's 2%), at worst 31% high or 66% low, and the top frequency 3%. Across 120 crystals, r²SCAN's static permittivity was typically 4% off below 20, and 21% above. Our DFT code gives the electrons' response and force constants. A repeat uses VASP. Our own scripts take slopes where runs give only forces or Berry phases, impose symmetry and sum rules, find the modes, and apply Gonze and Lee's formulas."}, "notes": ["Our DFT code calculated the response to a field and the vibrations at Γ by perturbation theory in HSE06, for the relaxed crystal."], "values": {"electronic_permittivity": 2.17, "static_permittivity": 10.0, "refractive_index": 1.474, "birefringence": 0.01, "lowest_optical_vibration_at_Γ_in_cm⁻¹": 167, "highest_vibration_at_Γ_without_the_longitudinal_shift_in_cm⁻¹": 580, "highest_vibration_at_Γ_with_the_longitudinal_shift_in_cm⁻¹": 627}, "structure": {"cell": {"a": 4.988, "c": 4.661}, "sites": [["Li", "2c", "1/3", "2/3", 0], ["Zr", "1b", 0, 0, 0.5], ["F", "6k", 0.3269, 0, 0.2446]], "relaxed_in": "HSE06", "starting_structure": "a measured one from the Crystallography Open Database"}, "notes_on_the_results": {"notes": ["Electronic permittivity ε∞, with the ions held: 2.16 in the plane of a and b and 2.19 along c, with a mean of 2.17. Well below the gap and above the vibrations, the mean gives a refractive index of 1.474, and the birefringence is 0.010, with the higher index for a field along c.", "Born charges in e, as means over directions: Li +1.19, Zr +4.56, F −1.16 (principal values −1.93, −0.79 and −0.75).", "Static permittivity, with the ions free and the cell held: 9.22 in the plane of a and b and 11.4 along c, with a mean of 9.95. Of the 7.78 that the ions add to the mean, 2.01 comes from the vibration at 280 cm⁻¹ (kinetic energy 88% Li), 1.64 from that at 171 cm⁻¹ (68% F and 29% Zr) and 1.48 from that at 179 cm⁻¹ (76% F and 24% Zr). The polar vibrations' mean frequency, weighted by what each adds and taken over inverse squares, is 224 cm⁻¹.", "Optical vibrations at Γ, without the longitudinal shift, in cm⁻¹: 167 (×2), 171*, 179* (×2), 204, 236* (×2), 237, 243 (×2), 263, 280* (×2), 302, 305*, 354 (×2), 443* (×2), 478 (×2), 491*, 580. Those marked * are infrared-active. The lowest one's kinetic energy is 100% F, and the highest one's 100% F. With the field that a long polar wave brings, the highest frequency in any direction is 627 cm⁻¹, and that vibration's kinetic energy is 60% F, 26% Zr and 14% Li."]}, "run_times": {"this_calculation": ["Our DFT code, HSE06 DFPT Γ-point phonons with their ground state (9 atoms, 96 k-points): 58 s on 16 vCPUs (AMD EPYC).", "Our DFT code, HSE06 single point (9 atoms, 36 k-points): 7 s on 16 vCPUs (AMD EPYC).", "Our DFT code, HSE06 DFPT permittivity and Born charges with their ground state (9 atoms, 36 k-points, 4×4×4 k-mesh for the field's response in a reduced basis, 3×3×3 k-mesh for the exact exchange in that response): 4.4 min on 16 vCPUs (AMD EPYC).", "Together these used 87 vCPU-minutes."]}}